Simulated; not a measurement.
{"formula": "RbFe2F6", "space_group": "Pnma", "property": "band gap", "method": {"name": "HSE06, without phonons or spin–orbit coupling", "program": "dft", "known_error": "In our tests on 44 magnetic insulators of 3d metals, HSE06 missed the measured gap, mostly an edge of absorption, by 0.7 eV on average, and was usually too wide."}, "notes": ["Coordinates of k are in the reciprocal axes of the conventional cell.", "The remaining notes are on the crystal's structure and ground state.", "r²SCAN+U can choose the wrong magnetic order, or give one to a crystal that really has none."], "values": {"band_gap_eV": 1.49, "gap_type": "direct", "valence_top_at": "zone-boundary point k = (0, 0.5, 0.5)", "conduction_bottom_at": "zone-boundary point k = (0, 0.5, 0.5)", "least_direct_gap_eV": 1.49, "sizes_of_the_largest_moments_within_atomic_spheres_μB": {"Fe": 4.1, "F": 0.12}}, "structure": {"cell": {"a": 6.973, "b": 7.469, "c": 10.166}, "sites": [["Rb", "4c", 0.0061, 0.25, 0.3786], ["Fe", "4a", 0, 0, 0], ["Fe", "4c", 0.2005, 0.25, 0.7299], ["F", "4c", 0.0682, 0.25, 0.0343], ["F", "4c", 0.4309, 0.25, 0.8404], ["F", "8d", 0.1212, 0.0094, 0.8302], ["F", "8d", 0.2429, 0.5644, 0.0776]], "relaxed_in": "r²SCAN+U (U = 2.5 eV on Fe)", "starting_structure": "a measured one from the Crystallography Open Database"}, "ground_state": {"method": "r²SCAN+U", "program": "dft", "energy_above_hull_meV_per_atom": 0, "band_gap_eV": 0.89, "magnetic_order": "antiferromagnetic"}, "notes_on_the_results": {"notes": ["The conduction bands are as low at the zone-boundary point k = (0.5, 0.5, 0.5), to within 0.01 eV."]}, "run_times": {"this_property": ["HSE06 single point with band energies (36 atoms, 18 k-points, bands at 6 k-points, spin-polarised): 1.7 min on 32 vCPUs (AMD EPYC)."]}}